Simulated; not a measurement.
{"series": "on several surfaces: first Hf(OMe)₄ monomer binds at X–H and loses OMe as MeOH; and in this step the grafted group loses OMe as MeOH to another X–H", "what_changes": "the surface", "about": "These values are gathered from the members' own records, and the series may have further members that aren't given here. A pair of members is compared in the methods that have both. The methods disagree on it if two put it in opposite orders, each by more than any stated margin, and it's otherwise too close to tell if one is within that margin. Signs are counted likewise. A percentage is null where the mean size is within the margin. Agreement between methods doesn't show that they're right.", "quantities": [{"quantity": "the barrier from the lowest earlier minimum on the surface to the saddle, in eV", "methods_and_checks": ["Plane-wave PAW DFT on slabs in the DFT code, with no zero-point terms. A learned potential proposed the structures, r²SCAN+rVV10 converged them, and any other method is a single point on those. This sort of step missed our check against measurements. Against 4 measured apparent activation energies, of silanes with silica's OH and of water with Al–CH₃, with zero-point terms added, r²SCAN+rVV10 was off by 0.27 eV on average (31% of their mean size), and too low in 2. On the same structures the error was 0.26 eV (30%) in HSE06-D3(BJ), 0.28 eV (33%) in rev-vdW-DF2, 0.48 eV (56%) in RPBE. Of 5 differences over 0.3 eV between those cases, r²SCAN+rVV10 had the right sign in 3, and was off by 0.45 eV (55%) on average. One reference was measured in supercritical CO₂, and one is our slope through two measured rates. No barrier of a metal precursor, or on a nitride, was checked. As a rough test of energies, one molecule's ligand exchanges in r²SCAN+rVV10 released this share of a whole cycle's measured heat, which includes the film's condensation: 72% for Al₂O₃. RPBE has no dispersion term, so can put a state that dispersion binds, as it does a large adsorbed molecule, far too high. The methods' agreement is therefore also counted without it."], "members": [{"member": "amorphous SiO₂ with 4.1 OH per nm²", "note": "Its first exchange was kept to paired silanols, and so may be at another site than that exchange's own record has. It lies at whichever site of one amorphous patch its own search chose, so a difference from another member can be that of their sites.", "r²SCAN+rVV10": 0.19, "HSE06-D3(BJ)": 0.2, "rev-vdW-DF2": 0.2, "RPBE": 0.34, "ωB97M-V": 0.23}, {"member": "hydroxylated monoclinic HfO₂(-111), with 2.3 terminal OH and 2.3 bridging OH per nm²", "note": "Its own record lists a doubt. Its largest rise ends at a product far above its lowest.", "r²SCAN+rVV10": 1.83, "HSE06-D3(BJ)": 1.92, "rev-vdW-DF2": 1.76, "RPBE": 2.07, "ωB97M-V": 2.03}], "agreement": {"margin": 0.03, "all methods but RPBE": {"on_each_member's_sign": {"agree": 2, "disagree": 0}, "on_each_pair's_order": {"agree": 1, "disagree": 0}}, "all methods": {"on_each_member's_sign": {"agree": 2, "disagree": 0}, "on_each_pair's_order": {"agree": 1, "disagree": 0}}, "HSE06-D3(BJ) against r²SCAN+rVV10": {"on_each_member's_sign": {"agree": 2, "disagree": 0}, "on_each_pair's_order": {"agree": 1, "disagree": 0}, "mean_difference": 0.05, "mean_absolute_difference_as_percent_of_the_mean_size": 5.0, "mean_absolute_difference_in_changes_between_members_as_percent_of_their_mean_size": 4.9}, "rev-vdW-DF2 against r²SCAN+rVV10": {"on_each_member's_sign": {"agree": 2, "disagree": 0}, "on_each_pair's_order": {"agree": 1, "disagree": 0}, "mean_difference": -0.03, "mean_absolute_difference_as_percent_of_the_mean_size": 4.0, "mean_absolute_difference_in_changes_between_members_as_percent_of_their_mean_size": 4.9}, "ωB97M-V against r²SCAN+rVV10": {"on_each_member's_sign": {"agree": 2, "disagree": 0}, "on_each_pair's_order": {"agree": 1, "disagree": 0}, "mean_difference": 0.12, "mean_absolute_difference_as_percent_of_the_mean_size": 11.9, "mean_absolute_difference_in_changes_between_members_as_percent_of_their_mean_size": 9.8}, "RPBE against r²SCAN+rVV10": {"on_each_member's_sign": {"agree": 2, "disagree": 0}, "on_each_pair's_order": {"agree": 1, "disagree": 0}, "mean_difference": 0.195, "mean_absolute_difference_as_percent_of_the_mean_size": 19.3, "mean_absolute_difference_in_changes_between_members_as_percent_of_their_mean_size": 5.5}}}, {"quantity": "the largest rise on the whole way from the reactants to the products, any desorption included, in eV", "methods_and_checks": ["Plane-wave PAW DFT on slabs in the DFT code, with no zero-point terms. A learned potential proposed the structures, r²SCAN+rVV10 converged them, and any other method is a single point on those. This sort of step missed our check against measurements. Against 4 measured apparent activation energies, of silanes with silica's OH and of water with Al–CH₃, with zero-point terms added, r²SCAN+rVV10 was off by 0.27 eV on average (31% of their mean size), and too low in 2. On the same structures the error was 0.26 eV (30%) in HSE06-D3(BJ), 0.28 eV (33%) in rev-vdW-DF2, 0.48 eV (56%) in RPBE. Of 5 differences over 0.3 eV between those cases, r²SCAN+rVV10 had the right sign in 3, and was off by 0.45 eV (55%) on average. One reference was measured in supercritical CO₂, and one is our slope through two measured rates. No barrier of a metal precursor, or on a nitride, was checked. As a rough test of energies, one molecule's ligand exchanges in r²SCAN+rVV10 released this share of a whole cycle's measured heat, which includes the film's condensation: 72% for Al₂O₃. RPBE has no dispersion term, so can put a state that dispersion binds, as it does a large adsorbed molecule, far too high. The methods' agreement is therefore also counted without it."], "members": [{"member": "amorphous SiO₂ with 4.1 OH per nm²", "note": "Its first exchange was kept to paired silanols, and so may be at another site than that exchange's own record has. It lies at whichever site of one amorphous patch its own search chose, so a difference from another member can be that of their sites.", "r²SCAN+rVV10": 0.74, "HSE06-D3(BJ)": 0.61, "rev-vdW-DF2": 0.62, "RPBE": 0.34, "ωB97M-V": 0.73}, {"member": "hydroxylated monoclinic HfO₂(-111), with 2.3 terminal OH and 2.3 bridging OH per nm²", "note": "Its own record lists a doubt. Its largest rise ends at a product far above its lowest.", "r²SCAN+rVV10": 3.51, "HSE06-D3(BJ)": 3.51, "rev-vdW-DF2": 3.27, "RPBE": 2.78, "ωB97M-V": 3.71}], "agreement": {"margin": 0.03, "all methods but RPBE": {"on_each_member's_sign": {"agree": 2, "disagree": 0}, "on_each_pair's_order": {"agree": 1, "disagree": 0}}, "all methods": {"on_each_member's_sign": {"agree": 2, "disagree": 0}, "on_each_pair's_order": {"agree": 1, "disagree": 0}}, "HSE06-D3(BJ) against r²SCAN+rVV10": {"on_each_member's_sign": {"agree": 2, "disagree": 0}, "on_each_pair's_order": {"agree": 1, "disagree": 0}, "mean_difference": -0.065, "mean_absolute_difference_as_percent_of_the_mean_size": 3.1, "mean_absolute_difference_in_changes_between_members_as_percent_of_their_mean_size": 4.7}, "rev-vdW-DF2 against r²SCAN+rVV10": {"on_each_member's_sign": {"agree": 2, "disagree": 0}, "on_each_pair's_order": {"agree": 1, "disagree": 0}, "mean_difference": -0.18, "mean_absolute_difference_as_percent_of_the_mean_size": 8.5, "mean_absolute_difference_in_changes_between_members_as_percent_of_their_mean_size": 4.3}, "ωB97M-V against r²SCAN+rVV10": {"on_each_member's_sign": {"agree": 2, "disagree": 0}, "on_each_pair's_order": {"agree": 1, "disagree": 0}, "mean_difference": 0.095, "mean_absolute_difference_as_percent_of_the_mean_size": 4.9, "mean_absolute_difference_in_changes_between_members_as_percent_of_their_mean_size": 7.6}, "RPBE against r²SCAN+rVV10": {"on_each_member's_sign": {"agree": 2, "disagree": 0}, "on_each_pair's_order": {"agree": 1, "disagree": 0}, "mean_difference": -0.565, "mean_absolute_difference_as_percent_of_the_mean_size": 26.6, "mean_absolute_difference_in_changes_between_members_as_percent_of_their_mean_size": 11.9}}}, {"quantity": "the reaction energy, in eV", "methods_and_checks": ["Plane-wave PAW DFT on slabs in the DFT code, with no zero-point terms. A learned potential proposed the structures, r²SCAN+rVV10 converged them, and any other method is a single point on those. This sort of step missed our check against measurements. Against 4 measured apparent activation energies, of silanes with silica's OH and of water with Al–CH₃, with zero-point terms added, r²SCAN+rVV10 was off by 0.27 eV on average (31% of their mean size), and too low in 2. On the same structures the error was 0.26 eV (30%) in HSE06-D3(BJ), 0.28 eV (33%) in rev-vdW-DF2, 0.48 eV (56%) in RPBE. Of 5 differences over 0.3 eV between those cases, r²SCAN+rVV10 had the right sign in 3, and was off by 0.45 eV (55%) on average. One reference was measured in supercritical CO₂, and one is our slope through two measured rates. No barrier of a metal precursor, or on a nitride, was checked. As a rough test of energies, one molecule's ligand exchanges in r²SCAN+rVV10 released this share of a whole cycle's measured heat, which includes the film's condensation: 72% for Al₂O₃. RPBE has no dispersion term, so can put a state that dispersion binds, as it does a large adsorbed molecule, far too high. The methods' agreement is therefore also counted without it."], "members": [{"member": "amorphous SiO₂ with 4.1 OH per nm²", "note": "Its first exchange was kept to paired silanols, and so may be at another site than that exchange's own record has. It lies at whichever site of one amorphous patch its own search chose, so a difference from another member can be that of their sites.", "r²SCAN+rVV10": 0.57, "HSE06-D3(BJ)": 0.48, "rev-vdW-DF2": 0.53, "RPBE": 0.29, "ωB97M-V": 0.51}, {"member": "hydroxylated monoclinic HfO₂(-111), with 2.3 terminal OH and 2.3 bridging OH per nm²", "note": "Its own record lists a doubt. Its largest rise ends at a product far above its lowest.", "r²SCAN+rVV10": 2.26, "HSE06-D3(BJ)": 2.25, "rev-vdW-DF2": 2.0, "RPBE": 1.26, "ωB97M-V": 2.26}], "agreement": {"margin": 0.03, "all methods but RPBE": {"on_each_member's_sign": {"agree": 2, "disagree": 0}, "on_each_pair's_order": {"agree": 1, "disagree": 0}}, "all methods": {"on_each_member's_sign": {"agree": 2, "disagree": 0}, "on_each_pair's_order": {"agree": 1, "disagree": 0}}, "HSE06-D3(BJ) against r²SCAN+rVV10": {"on_each_member's_sign": {"agree": 2, "disagree": 0}, "on_each_pair's_order": {"agree": 1, "disagree": 0}, "mean_difference": -0.05, "mean_absolute_difference_as_percent_of_the_mean_size": 3.5, "mean_absolute_difference_in_changes_between_members_as_percent_of_their_mean_size": 4.7}, "rev-vdW-DF2 against r²SCAN+rVV10": {"on_each_member's_sign": {"agree": 2, "disagree": 0}, "on_each_pair's_order": {"agree": 1, "disagree": 0}, "mean_difference": -0.15, "mean_absolute_difference_as_percent_of_the_mean_size": 10.6, "mean_absolute_difference_in_changes_between_members_as_percent_of_their_mean_size": 13.0}, "ωB97M-V against r²SCAN+rVV10": {"on_each_member's_sign": {"agree": 2, "disagree": 0}, "on_each_pair's_order": {"agree": 1, "disagree": 0}, "mean_difference": -0.03, "mean_absolute_difference_as_percent_of_the_mean_size": 2.1, "mean_absolute_difference_in_changes_between_members_as_percent_of_their_mean_size": 3.6}, "RPBE against r²SCAN+rVV10": {"on_each_member's_sign": {"agree": 2, "disagree": 0}, "on_each_pair's_order": {"agree": 1, "disagree": 0}, "mean_difference": -0.64, "mean_absolute_difference_as_percent_of_the_mean_size": 45.2, "mean_absolute_difference_in_changes_between_members_as_percent_of_their_mean_size": 42.6}}}]}